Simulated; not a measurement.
{"formula": "CrBr2F2", "space_group": "Cmmm", "property": "refractive index and optical absorption", "method": {"name": "r²SCAN+U+rVV10 by independent particles, moved to HSE06's gap, without excitons, local fields, phonons or spin–orbit coupling", "program": "dft", "known_error": "We have no test on magnets, and in our tests on 54 other crystals with direct gaps over 1.2 eV, it missed the refractive index measured below the gap by 3% on average."}, "notes": ["HSE06 can hold up moments and open a false gap in a compound that is really a metal, as many with one d electron or a mixed valence are.", "The onsets share the error of HSE06's gap. In our tests on 44 magnetic insulators of 3d metals, HSE06 missed the measured gap, mostly an edge of absorption, by 0.7 eV on average, and was usually too wide.", "The remaining notes are on the crystal's structure and ground state.", "A non-collinear magnetic order, of which none was calculated, may be lower.", "In our tests on five chlorides and bromides, the gap in r²SCAN with a U was up to 1.5 eV too narrow. We have tested no fluoride, whose gap may be several eV too narrow.", "r²SCAN+U+rVV10 can choose the wrong magnetic order, or give one to a crystal that really has none."], "caution": "Some of these results are doubtful; see the notes after them.", "structure": {"cell": {"a": 7.736, "b": 8.633, "c": 2.926}, "sites": [["Cr", "2a", 0, 0, 0], ["Br", "4i", 0, 0.2892, 0], ["F", "4h", 0.1609, 0, 0.5]], "relaxed_in": "r²SCAN+U+rVV10 (U = 1 eV on Cr)", "starting_structure": "a calculated one, made by putting other elements into a structure from the Materials Project or the Crystallography Open Database and relaxing it with the learned potential PET-OMat"}, "values": {"refractive_index_at_long_wavelengths": 4.08, "electronic_permittivity": 26.0, "refractive_index_at_589_nm": 1.47, "refractive_index_at_589_nm_by_polarisation": {"along a": 1.7, "along b": 2.28, "along c": 0.45}, "birefringence_at_long_wavelengths": 6.709, "birefringence_at_589_nm": 1.829, "abbe_number": null, "onset_of_direct_absorption_at_1_per_μm_eV": 1.07, "onset_above_band_gap_eV": 0.05, "onset_of_direct_absorption_at_10_per_μm_eV": 1.07, "direct_absorption_at_589_nm_per_μm": null, "efficiency_of_an_ideal_solar_cell_0.5_μm_thick_by_direct_absorption_percent": 29.9}, "ground_state": {"method": "r²SCAN+U+rVV10", "program": "dft", "energy_above_hull_meV_per_atom": 119, "magnetic_order": "antiferromagnetic"}, "notes_on_the_results": {"notes": ["Every transition is moved up by 0.68 eV, which makes the least direct gap 1.07 eV, as in HSE06. The band gap in HSE06 is 1.02 eV, and without phonons nothing is absorbed between the two.", "The transition across r²SCAN+U+rVV10's least direct gap is allowed: its Kane energy 2|p|²/m is 3.49 eV, as a mean over polarisations (0.00 along a, 0.00 along b and 10 along c). Another strong transition lies only 0.07 eV higher, and isn't counted.", "Some polarisation reaches 1 per μm at 1.07 eV, and at 3.63 eV all of them do, a spread of 2.56 eV. By axis, it is first reached at 3.63 eV along a, 1.29 eV along b and 1.07 eV along c.", "Up to 8 eV, the mean ε₂, smoothed by 0.1 eV, has peaks of 93 at 1.2 eV, 6.9 at 4.4 eV and 2.3 at 6.1 eV.", "Light of 589 nm lies above the direct gap, so the index there is the real part of a complex one, which we haven't tested and which can change fast with the wavelength. The mean index doesn't rise from 656 nm to 486, where it is 1.56 and 1.42, so it has no Abbe number.", "The mean indices, the absorption, its onsets and the efficiency are from n and k averaged over the three principal polarisations, whose permittivities are the eigenvalues of the complex tensor. The electronic permittivity is the mean of those eigenvalues in the static limit, and so needn't be the mean index squared. At 589 nm the three polarisations have indices of 0.45, 1.70 and 2.28, and coefficients 4πk/λ of 130, 0.03 and 0.37 per μm. Where the polarisations differ much, a real film or powder can be far from their mean, depending on its grains' size and orientation. For the first polarisation, ε₁ is negative, and a flat face would reflect 95% of the light, so the coefficient says how fast light dies away inside the crystal, and not how much of a beam is absorbed. No mean absorption is given at that wavelength, since at least one polarisation both absorbs and has a negative ε₁, with a reflectance of over 90%, so its coefficient is no fair measure of its absorption. Strong transitions at lower photon energies push at least one polarisation's ε₁ near or below zero there. Local fields and those transitions' lifetimes would move and weaken that resonance, so the values at this wavelength are only rough.", "Sunlight (AM1.5G) offers 47.3 mA/cm² above the band gap of 1.02 eV, of which a film 500 nm thick on a mirror, with no reflection at its front, absorbs 44.9 by direct transitions. With only the radiative loss of a perfect absorber with that gap, a film's efficiency would be 29.9%. That is as uncertain as the absorption near the edge.", "Part of the solar current comes from photon energies at which a polarisation has a negative ε₁, and a flat face would reflect over 90% of its light. Leaving those k out would lower the efficiency from 29.9 to 10.6%.", "The shift exceeds the gap that it corrects, so the strength of the absorption near the edge is uncertain. Where that absorption is strong, the index is uncertain too, even at long wavelengths. In a magnet one shift for all transitions is crude, and those within an ion's own shell, which colour many such crystals, are missing. Its magnetic order, with its orbitals, has less symmetry than the given structure, and so adds to any difference between polarisations. Domains, or warmth, would average that part out. Local fields would lower the index and the absorption most for light polarised perpendicular to its chains.", "The remaining notes are on the crystal's structure and ground state.", "In its magnetic order, a distortion shifts atoms by up to 0.01 Å, which is averaged out in the structure that is given."]}, "run_times": {"this_property": ["HSE06 single point with band energies (20 atoms, 24 k-points, bands at 4 k-points, spin-polarised): 68 s on 16 vCPUs (AMD EPYC).", "r²SCAN+U+rVV10 single point with independent-particle optics (20 atoms, 120 k-points, 60-point k-mesh for the optics, 180 bands, k·p interpolation between the k-points, spin-polarised): 3.0 min on 16 vCPUs (Intel Xeon).", "r²SCAN+U+rVV10 single point with independent-particle optics (20 atoms, 120 k-points, 1 k-point for the optics, 45 empty bands, spin-polarised): 59 s on 16 vCPUs (Intel Xeon).", "Together these used 81 vCPU-minutes."]}}